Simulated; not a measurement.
{"step": "SiH2CH3* → SiHCH3* + H*", "face": "Ru(0001)", "about": "Part of a network of reactions for the thermal atomic layer deposition of Ru on itself. The slab was cut from the crystal at rev-vdW-DF2's lattice (a = 2.711, c = 4.276 Å), and is 6.4 Å thick, with its lowest 50% of atoms held. In rev-vdW-DF2's tests of this slab with Cl, CO and an adatom, a finer k-mesh than the energies' moved an energy of adsorption by up to 0.01 eV (0.5%), a wider cell (where the site was the same) by 0.01 eV (0.6%), and more held layers by 0.07 eV (3.3%), where the percentages are of those energies' mean size.", "method": "Plane-wave PAW DFT in our DFT code. rev-vdW-DF2 made the structures and vibrations, from starts that learned potentials proposed, and r²SCAN+rVV10, optB88-vdW and RPBE are single points on those structures. optB88-vdW is close kin to rev-vdW-DF2, so their agreement shows little, and RPBE has no dispersion, so it binds large fragments too weakly. A star marks what is adsorbed. Each fragment is alone in its cell on a clean face, where a film that grows is crowded and rough. Energies are electronic, with no zero-point energy unless they say so. The slab is Ru64, with its lowest 32 atoms held, in a cell of 1.02 nm² by 22.5 Å, with a dipole correction. Its k-mesh is 2×2 shifted for structures and 3×3 shifted for energies, which are extrapolated from a Gaussian smearing of 0.2 eV. Each energy had a search for lower electronic states. rev-vdW-DF2's also tested for a magnet, and the other methods have spin only where it found one. Wavenumbers are with the slab held still, so by the reduced mass the stretch of a bond to one of its atoms is too low, by up to about half where that atom is much the lighter. Reactants and products are each at their lowest found, and apart, from runs that aren't among those timed here. Atoms count as bonded within 1.22 times the sum of their covalent radii plus 0.1 Å, and hollows of different stacking aren't told apart.", "search": "The learned potential PET-MAD began 18 scans and 40 guesses with the bonds half made, and refined the lowest, which it also tried at 24 other places. Another learned potential climbed from 32 copies of the lowest tops. DFT tried 2 of the lowest paths, and a lower one may exist. Moves between sites and conformers are taken to be faster than the step. One calculator jumped between all these structures, which is the likely cause of any warning on its trajectory's energy.", "known_errors": ["Against 15 barriers of small molecules on Ru, Rh, Ir and NiAl, derived from measurements (three are those of functionals that match molecular beams, one of them RPBE), the mean absolute error was 0.41 eV (46% of the mean size) in rev-vdW-DF2, 0.50 (55%) in r²SCAN+rVV10, 0.35 (39%) in optB88-vdW and 0.16 (18%) in RPBE. On average rev-vdW-DF2 put the 7 from the gas 0.56 eV (77%) too low, the 5 splittings on the surface 0.29 eV (31%) too low and the 3 recombinations 0.28 eV (22%) too high. In rev-vdW-DF2, 29 differences between them of over 0.2 eV (0.87 on average) were 58% off, and 86% had the right sign. So rev-vdW-DF2 missed our pass mark (0.2 eV and 25%, with differences under 50% off and 85% right in sign). RPBE met it. Trends between faces are barely tested. No measured case had a halogen, a precursor or a large ligand, or was on Mo or a silicide.", "A random 162 steps were searched again on PET-MAD alone, about three times as hard and from another seed. In rev-vdW-DF2 its top was over 0.1 eV lower (about 14% of a typical barrier) in 24, and that much higher in 11. Only 10 of the lower ones were converged saddles that lead to the products, and those were at most 0.5 eV lower.", "As a test of the program alone, VASP made r²SCAN+rVV10 single points on the same structures for 1099 steps of smaller fragments without spin. Its barriers differed from our DFT code's by a mean 0.004 eV (0.6% of their mean size), and by at most 0.03."], "outcome": "The top is a saddle that was converged on DFT's forces, with a negative curvature along its mode. DFT relaxations from its two sides gave the structures before and after it. Those could stop at 0.05 eV/Å, so either may be a shelf and no true minimum.", "reaction_energy_eV": {"rev-vdW-DF2": -0.15, "r²SCAN+rVV10": -0.13, "optB88-vdW": -0.13, "RPBE": -0.12, "range": "0.03 eV, 23% of their mean size (0.02 eV without RPBE)", "signs": "agree"}, "in_rev-vdW-DF2": {"apart": {"SiH2CH3*": "Si to 3 Ru; H to 1 Ru (×2)", "SiHCH3*": "Si to 3 Ru; H to 1 Ru", "H*": "H to 3 Ru"}, "along_the_path": {"before": {"eV_against_the_top_on_the_structures_mesh": -0.02, "parting_Si5–H7_Å": 1.83, "bonded": "Si to 3 Ru; H to 1 Ru (×2)"}, "top": {"eV_against_the_top_on_the_structures_mesh": 0.0, "parting_Si5–H7_Å": 2.25, "bonded": "Si to 3 Ru; H to 1 Ru (×2)"}, "after": {"eV_against_the_top_on_the_structures_mesh": -0.15, "parting_Si5–H7_Å": 3.19, "bonded": "Si to 3 Ru; H to 1 Ru; H to 3 Ru"}}, "at_the_top": {"bonds_to_the_slab_Å": {"Si5–Ru(s)": [2.36, 2.37, 2.41], "H6–Ru(s)": [1.69], "H7–Ru(s)": [1.66]}, "own_bonds_Å": {"C1–H2": 1.1, "C1–H3": 1.1, "C1–H4": 1.1, "C1–Si5": 1.87, "Si5–H6": 1.85}, "bader_charge_e": 0.3, "bader_charges_e": {"C1": -0.73, "H2": 0.04, "H3": 0.04, "H4": 0.04, "Si5": 1.42, "H6": -0.33, "H7": -0.18}, "work_function_eV": {"clean": 5.3, "with_it": 4.68}, "d_band_centre_of_the_bonded_atoms_when_clean_eV": -1.46, "largest_move_of_a_slab_atom_Å": 0.1, "wavenumbers_cm-1": "314i 97 104 136 204 218 228 296 389 658 722 742 767 1223 1393 1396 1714 1800 2944 3029 3033", "structure_Å": "C1 0.00 0.00 3.68; H2 0.87 -0.53 4.09; H3 -0.92 -0.51 4.00; H4 -0.01 1.03 4.07; Si5 0.08 0.01 1.81; H6 1.62 1.03 1.75; H7 -1.69 1.38 1.62; Ru(s) 1.50 0.88 0.07; Ru(s) -1.29 0.88 0.09; Ru(s) 0.11 -1.53 0.03"}}, "doubts": ["Some of these results are doubtful; see the notes after them."], "notes_on_the_results": {"doubts": ["SiH2CH3* is 0.12 eV higher in rev-vdW-DF2 in the lowest pose found with no bond past the usual limit.", "SiHCH3* is 0.11 eV higher in rev-vdW-DF2 in the lowest pose found with no bond past the usual limit."]}, "run_times": ["a search for a fragment's poses with the learned potential PET-MAD (71 atoms): 251 s on 16 vCPUs (Intel Xeon).", "a search for a step's saddles with the learned potential PET-MAD (71 atoms): 480 s on 16 vCPUs (AMD EPYC).", "rev-vdW-DF2 search for a saddle and its ends in our DFT code, with the learned potential PET-MAD choosing the steps, 3 runs (71 atoms): 187 to 433 s each on 16 vCPUs (AMD EPYC).", "rev-vdW-DF2 relaxation of a slab in our DFT code (64 atoms): 29 s on 16 vCPUs (AMD EPYC).", "rev-vdW-DF2 single point on a slab in our DFT code, with a search for lower electronic states, 3 runs (64 to 71 atoms): 16 to 342 s each on 16 vCPUs (AMD EPYC, Intel Xeon).", "r²SCAN+rVV10 single point on a slab in our DFT code, with a search for lower electronic states, 2 runs (64 to 71 atoms): 130 to 162 s each on 16 vCPUs (AMD EPYC).", "optB88-vdW single point on a slab in our DFT code, with a search for lower electronic states, 2 runs (64 to 71 atoms): 32 to 48 s each on 16 vCPUs (AMD EPYC).", "RPBE single point on a slab in our DFT code, with a search for lower electronic states, 2 runs (64 to 71 atoms): 24 to 35 s each on 16 vCPUs (AMD EPYC).", "searches for saddles and their ends with a learned potential, and not DFT (71 atoms): 19 s on one shared H100.", "rev-vdW-DF2 force constants of an adsorbate by finite differences in our DFT code, 2 runs (71 atoms): 196 to 276 s each on 16 vCPUs (AMD EPYC)."]}